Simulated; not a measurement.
{"formula": "LaSbO2Se", "space_group": "Cmcm", "property": "relaxed structure and formation energy", "method": {"name": "r²SCAN", "program": "dft", "known_error": "On oxides and halides in our tests, it missed measured formation enthalpies by 0.07 eV per atom and volumes by 1% on average. Its competing phases and elements may have used one too. Put on one zero, their energies agreed within 0.13 meV per atom in nine of ten, but about one magnetic run in fifty ended in another state."}, "notes": ["A learned potential took the relaxation's first steps, and DFT finished it. No distortion of lower symmetry was looked for, except any that an order of spins or orbitals brings, so the crystal may be unstable against one.", "The values with spin–orbit coupling rest on a further run, with no atom moved. All the others leave it out.", "The hull is built from a list of measured and predicted phases of these elements, in the same method. Most of those were relaxed by a learned potential and then loosely by DFT, which in a few left the potential's cell as it was.", "The formation energy is relative to double hcp La, rhombohedral Sb, O₂ molecules and trigonal Se.", "Our list of phases has no other structure of this formula, so none was compared.", "The gap in r²SCAN is typically 20 to 30% too narrow, by our tests."], "structure": {"cell": {"a": 5.582, "b": 12.04, "c": 5.487}, "sites": [["La", "4c", 0, 0.1264, 0.25], ["Sb", "4c", 0, 0.4185, 0.25], ["O", "8e", 0.2689, 0, 0], ["Se", "4c", 0, 0.7541, 0.25]], "relaxed_in": "r²SCAN", "before_relaxation": {"source": "a calculated one from the Alexandria database", "space_group": "Cmcm", "cell": {"a": 5.59, "b": 12.121, "c": 5.515}, "sites": [["La", "4c", 0, 0.1238, 0.25], ["Sb", "4c", 0, 0.4162, 0.25], ["O", "8e", 0.2655, 0, 0], ["Se", "4c", 0, 0.7539, 0.25]]}}, "values": {"formation_energy_eV_per_atom": -2.251, "energy_above_hull_meV_per_atom": 47, "cohesive_energy_eV_per_atom": 5.19, "band_gap_eV": 2.68, "gap_is_direct": false, "least_direct_gap_eV": 2.9, "density_g_per_cm3": 6.69, "volume_Å3_per_atom": 18.44, "magnetic_order": "none", "formation_energy_with_spin_orbit_eV_per_atom": -2.243, "band_gap_with_spin_orbit_eV": 2.63, "least_direct_gap_with_spin_orbit_eV": 2.81, "dimensions_of_bonding": 3, "is_polar": false, "nearest_neighbours_Å": {"Sb–O": 2.12, "La–O": 2.54, "La–Se": 3.1}, "neighbours": {"La": "4 O at 2.54 Å, 4 Se (2 at 3.10 and 2 at 3.19 Å) and 1 Sb at 3.52 Å [LaO₄Se₄ square antiprism]", "Sb": "4 O at 2.12 Å, 2 Sb at 3.37 Å, 4 Se (2 at 3.42 and 2 at 3.44 Å) and 1 La at 3.52 Å [1 more Se at 4.04 Å]", "O": "2 Sb at 2.12 Å (105° apart) and 2 La at 2.54 Å", "Se": "4 La (2 at 3.10 and 2 at 3.19 Å) and 4 Sb (2 at 3.42 and 2 at 3.44 Å)"}, "lowest_mixture_of_other_formulas": [{"formula": "La6Sb4O12Se3", "space_group": "Fd-3m", "share_of_atoms": 0.833, "formation_energy_eV_per_atom": -2.7, "structure_is_by_analogy": true}, {"formula": "Sb2Se3", "space_group": "Pnma", "share_of_atoms": 0.167, "formation_energy_eV_per_atom": -0.287, "structure_is_from": "the Materials Project"}], "energy_above_that_mixture_meV_per_atom": 47}, "notes_on_the_results": {"notes": ["Through its 4 O and 4 Se, La shares faces with 5 Sb, edges with 6 La and 2 Sb, and corners with 4 La and 4 Sb. Through its 4 O and 4 Se, Sb shares faces with 5 La, edges with 2 La and 6 Sb, and corners with 4 La and 4 Sb.", "No moments survive from a start with parallel spins.", "The band gap is indirect, from a point near k = (0.26, 0, 0) to the zone-boundary point k = (0, 1, 0). The least direct gap lies at the zone-boundary point k = (0, 1, 0). Here k is in the reciprocal axes of the conventional cell."]}, "run_times": {"relaxation_and_ground_state": ["The learned potential PET-MAD, first guess at the structure, which DFT may not use (10 atoms): 14 s on 4 vCPUs (AMD EPYC).", "r²SCAN single point, 3 runs (10 atoms): from 8 s (36 k-points) to 13 s (200 k-points) on 4 vCPUs (AMD EPYC), summing to 33 s.", "r²SCAN relaxation (10 atoms, 48 k-points, 6 steps): 19 s on 4 vCPUs (AMD EPYC).", "r²SCAN single point with band energies, 3 runs (10 atoms, 48 k-points): from 13 s (bands at 42 k-points) to 16 s (bands at 75 k-points) on 4 vCPUs (AMD EPYC), summing to 43 s.", "r²SCAN+SOC single point with band energies (10 atoms, 36 k-points, bands at 13 k-points): 10 s on 16 vCPUs (AMD EPYC).", "Together these used 9.9 vCPU-minutes."]}}